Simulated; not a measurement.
{"formula": "Ba2Zn6GaAl", "space_group": "C2/m", "property": "relaxed structure and formation energy", "method": {"name": "r²SCAN", "program": "dft", "known_error": "On alloys and other crystals with few anions or none in our tests, it missed measured formation enthalpies by 0.05 eV per atom and volumes by 1.5% on average. Its competing phases and elements may have used any of our builds. Put on one zero, their energies agreed within 0.13 meV per atom in nine of ten, but about one magnetic run in fifty ended in another state."}, "notes": ["The hull is built from a list of measured and predicted phases of these elements, in the same method. Most of those were relaxed by a learned potential and then loosely by DFT, which in a few left the potential's cell as it was.", "The states at the Fermi level are averaged over about 0.1 eV.", "A label such as Zn1 counts that element's sites, in the structure's order.", "The formation energy is relative to bcc Ba, hcp Zn, α-Ga and fcc Al.", "Our list of phases has no other structure of this formula, so none was compared."], "values": {"formation_energy_eV_per_atom": -0.23, "energy_above_hull_meV_per_atom": 91, "cohesive_energy_eV_per_atom": 2.16, "band_gap_eV": 0.0, "states_at_fermi_level_per_eV_per_atom": 0.46, "unenhanced_sommerfeld_coefficient_mJ_per_K2_per_mol_of_atoms": 1.07, "density_g_per_cm3": 5.57, "volume_Å3_per_atom": 22.75, "magnetic_order": "none", "dimensions_of_bonding": 3, "is_polar": false, "nearest_neighbours_Å": {"Zn–Ga": 2.56, "Zn–Zn": 2.57, "Zn–Al": 2.58, "Ba–Zn": 3.35}, "neighbours": {"Ba": "11 Zn at 3.35 to 3.67 Å, 2 Ga at 3.67 Å, 2 Al at 3.71 Å and 2 Ba at 4.16 Å", "Zn1": "6 Zn (2 at 2.57, 2 at 2.58 and 2 at 3.11 Å), 1 Al at 2.79 Å, 1 Ga at 2.82 Å and 3 Ba (2 at 3.35 and 1 at 3.48 Å)", "Zn2": "1 Ga at 2.56 Å, 4 Zn at 2.57 to 2.75 Å, 1 Al at 2.58 Å and 4 Ba (1 at 3.49, 1 at 3.53 and 2 at 3.67 Å)", "Ga": "6 Zn (4 at 2.56 and 2 at 2.82 Å) and 4 Ba at 3.67 Å", "Al": "6 Zn (4 at 2.58 and 2 at 2.79 Å) and 4 Ba at 3.71 Å"}, "lowest_mixture_of_other_formulas": [{"formula": "Ba2Zn9Al", "space_group": "C2", "share_of_atoms": 0.8, "formation_energy_eV_per_atom": -0.272, "structure_is_from": "our own calculations"}, {"formula": "BaGa2", "space_group": "P6/mmm", "share_of_atoms": 0.1, "formation_energy_eV_per_atom": -0.577, "structure_is_from": "the Materials Project"}, {"formula": "BaGaAl", "space_group": "P4/nmm", "share_of_atoms": 0.1, "formation_energy_eV_per_atom": -0.458, "structure_is_from": "Alexandria"}], "energy_above_that_mixture_meV_per_atom": 91}, "structure": {"cell": {"a": 13.027, "b": 5.42, "c": 8.613, "beta": 131.55}, "sites": [["Ba", "4i", 0.2531, 0, 0.8196], ["Zn", "4i", 0.2524, 0, 0.4142], ["Zn", "8j", 0.0394, 0.246, 0.2896], ["Ga", "2a", 0, 0, 0], ["Al", "2d", 0, 0.5, 0.5]], "relaxed_in": "r²SCAN", "before_relaxation": {"source": "a calculated one from the Alexandria database", "space_group": "C2/m", "cell": {"a": 13.273, "b": 5.369, "c": 8.945, "beta": 132.25}, "sites": [["Ba", "4i", 0.2515, 0, 0.8094], ["Zn", "4i", 0.2518, 0, 0.4175], ["Zn", "8j", 0.0305, 0.2484, 0.2809], ["Ga", "2a", 0, 0, 0], ["Al", "2d", 0, 0.5, 0.5]]}}, "notes_on_the_results": {"notes": ["DFT reaches this structure both by itself and after a learned potential has taken the relaxation's first steps. No distortion of lower symmetry was looked for, except any that an order of spins or orbitals brings, so the crystal may be unstable against one.", "No lower state came from starting with parallel spins."]}, "run_times": {"relaxation_and_ground_state": ["The learned potential PET-MAD, first guess at the structure, which DFT may not use (10 atoms): 11 s on 4 vCPUs (AMD EPYC).", "r²SCAN single point, 3 runs (10 atoms): from 12 s (144 k-points, light settings) to 16 s (45 k-points, spin-polarised) on 4 vCPUs (AMD EPYC), summing to 42 s.", "r²SCAN single point, 3 runs (10 atoms): from 8 s (144 k-points, spin-polarised, light settings) to 12 s (400 k-points) on 16 vCPUs (AMD EPYC), summing to 29 s.", "r²SCAN relaxation, 3 runs (10 atoms): from 7 s (60 k-points, 4 steps) to 28 s (180 k-points, 8 steps) on 16 vCPUs (AMD EPYC), summing to 54 s.", "r²SCAN single point with band energies (10 atoms, 240 k-points, bands at 300 k-points): 15 s on 16 vCPUs (AMD EPYC).", "Together these used 30 vCPU-minutes."]}}